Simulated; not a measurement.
{"formula": "CoPt4", "space_group": "I4/mmm", "property": "orbital make-up of the electronic states", "method": {"name": "r²SCAN, with Löwdin's projections of the states", "program": "our DFT code", "known_error": "In our tests on 61 crystals, our DFT code and VASP agreed within 0.05 eV on a centre and 1 point on a share nine times in ten, but another choice of orbitals often changes a share by 10 to 60% of itself, and typically moves a centre by 0.1 eV, or by 0.3 for an early metal's d and 0.7 for a metal's p."}, "notes": ["Our DFT code projects the states on free atoms' orbitals, made orthogonal by Löwdin's method, and our own script averages over energy, so counts and shares are approximate.", "A shell's centre is the mean energy of the middle 80% of its filled states, over all its element's atoms, and its marks are the means around their 10% and 90% points. Its count includes its share of the bonds, so a formally empty shell has one too.", "Energies are from the Fermi level, and states are counted down to −12 eV. A shell may have gaps between its marks, so its centre is a mean and needn't be a level. Weight in a distant band can pull a mark far out, and the centre too.", "Densities of states are of both spins, and are converged to about 5%, except beside narrow peaks and in dips. Those at the Fermi level are averaged over about 0.1 eV, so beside a steep edge they take in its tail.", "The rest of the states lies in shells that aren't named, such as most elements' outer s, or in no orbital, as between the atoms. Most metals' empty p shells aren't projected on, so their neighbours' counts and shares take in part of that weight.", "These states are calculated without spin–orbit coupling, which would split Pt 5d.", "The remaining notes are on the crystal's structure and ground state.", "r²SCAN puts the magnetic metals Cr, Fe and Co too low in energy beside many of their compounds, so one that has been made can seem unstable, most of all where that element is among its competing phases.", "r²SCAN can give a metal moments that are too large, or that the real one lacks, and can choose the wrong order."], "values": {"filled_shells": {"Co 3d": {"electrons_per_atom": 7.6, "centre_eV": -2.85, "lower_mark_eV": -5.2, "upper_mark_eV": -0.6}, "Pt 5d": {"electrons_per_atom": 9.0, "centre_eV": -3.43, "lower_mark_eV": -6.1, "upper_mark_eV": -0.7}}, "states_at_the_fermi_level_per_eV_per_atom": 1.04, "mean_states_per_eV_per_atom_in_ranges_from_the_fermi_level": {"−1.5 to 0 eV": 1.3, "−0.3 to 0 eV": 1.28, "0 to 0.3 eV": 0.85, "0 to 1.5 eV": 0.7}, "shares_at_the_fermi_level_percent": {"Pt 5d": 70, "Co 3d": 22, "the rest": 8}, "states_at_the_fermi_level_per_eV_per_atom_of_its_element": {"Co 3d": 1.14, "Pt 5d": 0.91}}, "structure": {"cell": {"a": 2.726, "c": 19.554}, "sites": [["Co", "2a", 0, 0, 0], ["Pt", "4e", 0, 0, 0.1976], ["Pt", "4e", 0, 0, 0.4086]], "relaxed_in": "r²SCAN", "starting_structure": "a calculated one from the Alexandria database"}, "ground_state": {"method": "r²SCAN", "program": "our DFT code", "energy_above_hull_meV_per_atom": 31, "magnetic_order": "ferromagnetic"}, "notes_on_the_results": {"notes": ["Within 1.5 eV of the Fermi level the density of states, per eV and atom and averaged over about 0.1 eV, is highest (1.51) at −0.35 eV. Within 1.5 eV of the Fermi level it is lowest (0.31) at the upper end of that range."]}, "run_times": {"this_property": ["Our DFT code, r²SCAN single point with density of states (5 atoms, 13×13×13 k-mesh, 24×24×24 k-mesh for the density of states, spin-polarised): 41 s on 16 vCPUs (AMD EPYC)."]}}